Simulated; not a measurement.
{"formula": "MgHg2Te3", "space_group": "Cc", "property": "refractive index and optical absorption", "method": {"name": "r²SCAN+rVV10 by independent particles, moved to HSE06's gap, without excitons, local fields, phonons or spin–orbit coupling", "program": "dft", "known_error": "In our tests on 54 crystals with direct gaps over 1.2 eV, it missed the refractive index measured below the gap by 3% on average, while Abbe numbers were about a quarter too high, and absorption near the edge was often only half the measured."}, "notes": ["The onsets share the error of HSE06's gap. In our tests on 150 semiconductors to which it gave 1 to 4 eV, HSE06 missed the measured gap by 0.3 eV on average, and was up to about 1 eV too narrow in ionic ones.", "The remaining notes are on the crystal's structure and ground state.", "The ground state's two gaps alone don't show whether spin–orbit coupling has inverted the bands.", "Without spin–orbit coupling, a narrow gap in r²SCAN+rVV10 of a compound of Sb, Te, Hg or Tl can be too wide as well as too narrow.", "With spin–orbit coupling a gap in r²SCAN+rVV10 is usually too narrow, unless the bands are inverted, so it needn't be nearer the real one than the gap without."], "caution": "Some of these results are doubtful; see the notes after them.", "values": {"refractive_index_at_long_wavelengths": 2.96, "electronic_permittivity": 8.74, "refractive_index_at_589_nm": 3.43, "refractive_index_at_589_nm_by_polarisation": {"at 12° from a": 3.39, "along b": 3.41, "at 31° from c": 3.5}, "birefringence_at_long_wavelengths": 0.017, "birefringence_at_589_nm": 0.112, "abbe_number": null, "onset_of_direct_absorption_at_1_per_μm_eV": 1.09, "onset_above_band_gap_eV": 0.04, "onset_of_direct_absorption_at_10_per_μm_eV": 2.17, "direct_absorption_at_589_nm_per_μm": 8.9, "efficiency_of_an_ideal_solar_cell_0.5_μm_thick_by_direct_absorption_percent": 30.4}, "structure": {"cell": {"a": 7.952, "b": 13.764, "c": 7.976, "beta": 109.63}, "sites": [["Mg", "4a", 0, 0.0832, 0], ["Hg", "4a", 0.0017, 0.4171, 1.0021], ["Hg", "4a", 0.0029, 0.2491, 0.504], ["Te", "4a", 0.3723, 0.0841, 0.1258], ["Te", "4a", 0.3799, 0.252, 0.6274], ["Te", "4a", 0.3798, 0.4196, 0.1303]], "relaxed_in": "r²SCAN+rVV10", "starting_structure": "a calculated one from the Open Quantum Materials Database"}, "ground_state": {"method": "r²SCAN+rVV10", "program": "dft", "energy_above_hull_meV_per_atom": 13, "magnetic_order": "none"}, "notes_on_the_results": {"notes": ["Every transition is moved up by 0.38 eV, which makes the least direct gap 1.05 eV, as in HSE06. That is also its band gap.", "The transition across r²SCAN+rVV10's least direct gap, at Γ, is allowed: its Kane energy 2|p|²/m is 10.06 eV, as a mean over polarisations. That is summed over the 3 transitions within about 0.03 eV of the lowest.", "The polarisations' onsets lie close together: their spread, from where one reaches 1 per μm to where all do, is 0.02 eV.", "Up to 8 eV, the mean ε₂, smoothed, has peaks of 11 at 2.8 eV, 8.3 at 4.4 eV, 9.1 at 5.6 eV and 9.5 at 6.5 eV.", "Light of 589 nm lies above the direct gap, so the index there is the real part of a complex one, which we haven't tested and which can change fast with the wavelength. The mean index rises by 0.4930 from 656 to 486 nm, for an Abbe number of 4.9, which doesn't count, since the crystal absorbs at or near those wavelengths.", "Sunlight (AM1.5G) offers 45.5 mA/cm² above the band gap of 1.05 eV, of which a film 500 nm thick on a mirror, with no reflection at its front, absorbs 43.4. With only the radiative loss of a perfect absorber with that gap, a film's efficiency would be 30.4%.", "Spin–orbit coupling, which is left out, narrows the least direct gap by 0.29 eV, and may move the onsets by as much. The absorption at 589 nm could then be much stronger."]}, "run_times": {"this_property": ["HSE06 single point with band energies (12 atoms, 36 k-points, bands at 1 k-point): 2.7 min on 32 vCPUs (Intel Xeon).", "r²SCAN+rVV10 single point with independent-particle optics, 2 runs (12 atoms, 84 k-points): 53 s (1 k-point for the optics, 21 empty bands) and 20 min (71 empty bands) on 4 vCPUs (AMD EPYC 9R45).", "Together these used 2.8 vCPU-hours."]}}